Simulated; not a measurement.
{"formula": "Sc2Cr2Co15", "space_group": "R-3m", "property": "orbital make-up of the electronic states", "method": {"name": "r²SCAN, with Löwdin's projections of the states", "program": "our DFT code", "known_error": "In our tests on 61 crystals, our DFT code and VASP agreed within 0.05 eV on a centre and 1 point on a share nine times in ten, but another choice of orbitals often changes a share by 10 to 60% of itself, and typically moves a centre by 0.1 eV, or by 0.3 for an early metal's d and 0.7 for a metal's p."}, "notes": ["Our DFT code projects the states on free atoms' orbitals, made orthogonal by Löwdin's method, and our own script averages over energy, so counts and shares are approximate.", "A shell's centre is the mean energy of the middle 80% of its filled states, over all its element's atoms, and its marks are the means around their 10% and 90% points. Its count includes its share of the bonds, so a formally empty shell has one too.", "Energies are from the Fermi level, and states are counted down to −12 eV, or −17 for Sc 3d and Cr 3d. A shell may have gaps between its marks, so its centre is a mean and needn't be a level. Weight in a distant band can pull a mark far out, and the centre too.", "Densities of states are of both spins, and are converged to about 5%, except beside narrow peaks and in dips. Those at the Fermi level are averaged over about 0.1 eV, so beside a steep edge they take in its tail.", "The rest of the states lies in shells that aren't named, such as most elements' outer s, or in no orbital, as between the atoms. Most metals' empty p shells aren't projected on, so their neighbours' counts and shares take in part of that weight.", "The d shell of Sc is wide enough to take in part of the neighbours' states, so its weight in the filled states and at the Fermi level can be too high.", "The remaining notes are on the crystal's structure and ground state.", "r²SCAN puts the magnetic metals Cr, Fe and Co too low in energy beside many of their compounds, so one that has been made can seem unstable, most of all where that element is among its competing phases.", "r²SCAN can give a metal moments that are too large, or that the real one lacks, and can choose the wrong order."], "caution": "The crystal's structure or ground state is in some doubt; see the notes after the results.", "structure": {"cell": {"a": 8.191, "c": 12.109}, "sites": [["Sc", "6c", 0, 0, 0.3457], ["Cr", "6c", 0, 0, 0.091], ["Co", "9d", 0.5, 0, 0.5], ["Co", "18f", 0.3043, 0, 0], ["Co", "18h", 0.1648, 0.8352, 0.4875]], "relaxed_in": "r²SCAN", "starting_structure": "a calculated one from the Alexandria database"}, "values": {"filled_shells": {"Sc 3d": {"electrons_per_atom": 1.9, "centre_eV": -2.38, "lower_mark_eV": -4.9, "upper_mark_eV": -0.5}, "Cr 3d": {"electrons_per_atom": 5.1, "centre_eV": -2.28, "lower_mark_eV": -4.6, "upper_mark_eV": -0.6}, "Co 3d": {"electrons_per_atom": 7.8, "centre_eV": -2.88, "lower_mark_eV": -4.8, "upper_mark_eV": -1.0}}, "states_at_the_fermi_level_per_eV_per_atom": 0.88, "mean_states_per_eV_per_atom_in_ranges_from_the_fermi_level": {"−1.5 to 0 eV": 0.89, "−0.3 to 0 eV": 0.87, "0 to 0.3 eV": 0.91, "0 to 1.5 eV": 1.13}, "shares_at_the_fermi_level_percent": {"Co 3d": 71, "Cr 3d": 10, "Sc 3d": 6, "the rest": 13}, "states_at_the_fermi_level_per_eV_per_atom_of_its_element": {"Sc 3d": 0.53, "Cr 3d": 0.81, "Co 3d": 0.79}}, "ground_state": {"method": "r²SCAN", "program": "our DFT code", "energy_above_hull_meV_per_atom": 64, "magnetic_order": "ferrimagnetic"}, "notes_on_the_results": {"notes": ["Within 1.5 eV of the Fermi level the density of states, per eV and atom and averaged over about 0.1 eV, is highest (1.38) at +1.00 eV. Within 1.5 eV of the Fermi level it is lowest (0.69) at −0.35 eV.", "The remaining notes are on the crystal's structure and ground state.", "In its magnetic order, a distortion shifts atoms by up to 0.03 Å, which is averaged out in the structure that is given."]}, "run_times": {"this_property": ["Our DFT code, r²SCAN single point with density of states (19 atoms, 6×6×6 k-mesh, 11×11×11 k-mesh for the density of states, spin-polarised): 6.1 min on 16 vCPUs (Intel Xeon)."]}}